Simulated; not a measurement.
{"formula": "La8GeP5", "space_group": "I-4", "property": "magnetic moments under pressure", "method": {"name": "r²SCAN+rVV10, from cells of slightly less and more volume with the shape and atoms relaxed, at 0 K", "program": "dft", "known_error": "In our tests of r²SCAN on three strongly magnetic metals, the net moment's fall with pressure was within 12% of the measured one in two of them, but three times too small in YFe₂, and in 29 crystals whose d ln m/d ln V was 1 or more, another meta-GGA found no magnetic order in half, and typically differed by a factor of two in the rest."}, "caution": "The crystal's structure or ground state is in some doubt; see the notes after the results.", "structure": {"cell": {"a": 9.056, "c": 9.02}, "sites": [["La", "8g", 0.0611, 0.3252, 0.9387], ["La", "8g", 0.0684, 0.1852, 0.3087], ["Ge", "2a", 0, 0, 0], ["P", "2c", 0, 0.5, 0.25], ["P", "8g", 0.128, 0.2452, 0.6255]], "relaxed_in": "r²SCAN+rVV10", "starting_structure": "a calculated one from the Alexandria database"}, "values": {"log_moment_slope_with_log_volume": null, "hydrostatic_bulk_modulus_GPa": 68.2}, "ground_state": {"method": "r²SCAN+rVV10", "program": "dft", "energy_above_hull_meV_per_atom": 22, "magnetic_order": "ferromagnetic", "kind_of_order_is_decided_in_this_method": false}, "notes_on_the_results": {"notes": ["With 2% less and more volume (steps of 0.02 in ln V), and the shape and atoms relaxed, in the same magnetic order, the pressure changes by +1.42 and −1.31 GPa, which is a bulk modulus of 68.2 GPa. Each 1% of volume changes a by 0.35% and c by 0.30%.", "The moments are too weak for a slope, at 0.043 μB per atom. From the squeezed cell to the stretched one, the integral of the spin density's size is 0.030, 0.043 and 0.057 μB per atom.", "The remaining notes are on the crystal's structure and ground state.", "DFT often gives a metal weak moments that the real one lacks, so this one's may not be real."]}, "run_times": {"this_property": ["r²SCAN+rVV10 relaxation in a fixed cell, 7 runs (14 atoms, 256 k-points, spin-polarised): from 1.7 min to 2.5 min (both of those: 3 steps) on 16 vCPUs (AMD EPYC), summing to 15 min."]}}